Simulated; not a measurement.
{"formula": "KVCl3", "space_group": "P6_3/mmc", "property": "magnetic ground state among collinear orders", "method": {"name": "r²SCAN+U+rVV10 (U = 1 eV on V)", "program": "dft", "known_error": "On oxides and halides with a U in our tests, it told rightly whether a magnet has a net moment or is an antiferromagnet in 158 of 184, missed measured ordered moments by 0.3 μB on average, and gave an order to 10 of 11 that really have none. Its competing phases and elements may have used any of our builds. Put on one zero, their energies agreed within 0.13 meV per atom in nine of ten, but about one magnetic run in fifty ended in another state."}, "notes": ["The moments are spins alone, and a site's is that within a sphere whose radius is about 0.4 of its atom's shortest bond.", "In our tests on five chlorides and bromides, the gap in r²SCAN with a U was up to 1.5 eV too narrow."], "caution": "Some of these results are doubtful; see the notes after them.", "structure": {"cell": {"a": 6.886, "c": 5.927}, "sites": [["K", "2c", "1/3", "2/3", 0.25], ["V", "2a", 0, 0, 0], ["Cl", "6h", 0.8339, 0.6678, 0.25]], "relaxed_in": "r²SCAN+U+rVV10 (U = 1 eV on V)", "starting_structure": "a calculated one from the Materials Project"}, "values": {"magnetic_order": "antiferromagnetic", "kind_of_order_is_decided_in_this_method": true, "net_moment_μB_per_formula_unit": 0.0, "site_moments_μB": {"V": [2.42, -2.42]}, "list_of_orders": [{"order": "the ground state's order (spins opposed in all of the V–V pairs at 3.06 Å and 2/3 at 6.85 Å)", "energy_meV_per_magnetic_atom": -113}, {"order": "spins opposed in all of the V–V pairs at 3.06 Å and none at 6.85 Å", "energy_meV_per_magnetic_atom": -112}, {"order": "spins opposed in half of the V–V pairs at 3.06 Å and 2/3 at 6.85 Å", "energy_meV_per_magnetic_atom": -59}, {"order": "spins opposed in half of the V–V pairs at 3.06 Å and none at 6.85 Å", "energy_meV_per_magnetic_atom": -59}, {"order": "parallel spins", "energy_meV_per_magnetic_atom": 0}]}, "ground_state": {"method": "r²SCAN+U+rVV10", "program": "dft", "energy_above_hull_meV_per_atom": 11}, "notes_on_the_results": {"notes": ["By their coarse meshes of k-points, the list's energies can be several meV off.", "The crystal lies 11 meV per atom above another structure of this formula, one built by analogy with a form of KMnCl₃, in space group Pnma.", "Spins are opposed in all of the V–V pairs at 2.96 Å. The spins form alternating (102) layers, 2.7 Å apart.", "This is the lowest state found from seven collinear starts. The list's distances and energies, per V, are from rougher runs with fewer k-points, on the structure relaxed from parallel spins. With the two compared states relaxed and with the full k-points, this state lies 130 meV per V below parallel spins. The list leaves out further states, from −0.6 up."]}}